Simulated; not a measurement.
{"formula": "AcFe3(BO3)4", "space_group": "R32", "property": "magnetic ground state among collinear orders", "method": {"name": "r²SCAN+U (U = 2.5 eV on Fe)", "program": "dft", "known_error": "On oxides and halides with a U in our tests, it told rightly whether a magnet has a net moment or is an antiferromagnet in 158 of 184, missed measured ordered moments by 0.3 μB on average, and gave an order to 10 of 11 that really have none."}, "notes": ["The moments are spins alone, and a site's is that within a sphere whose radius is about 0.4 of its atom's shortest bond.", "A label such as O3 counts that element's sites, in the structure's order.", "The values with spin–orbit coupling rest on a further run, with no atom moved and the spins started along c. All the others leave it out.", "In our tests on oxides, the gap in r²SCAN with a U missed measured ones by 0.5 eV on average, and was about as often too wide as too narrow."], "caution": "Some of these results are doubtful; see the notes after them.", "structure": {"cell": {"a": 9.691, "c": 7.766}, "sites": [["Fe", "9d", 0.5517, 0, 0], ["Ac", "3a", 0, 0, 0], ["B", "3b", 0, 0, 0.5], ["B", "9e", 0.4435, 0, 0.5], ["O", "9e", 0.5868, 0, 0.5], ["O", "9e", 0.8567, 0, 0.5], ["O", "18f", 0.0274, 0.2198, 0.1918]], "relaxed_in": "r²SCAN+U (U = 2.5 eV on Fe)", "starting_structure": "a calculated one from the Alexandria database"}, "values": {"magnetic_order": "antiferromagnetic", "kind_of_order_is_decided_in_this_method": true, "net_moment_μB_per_formula_unit": 0.0, "site_moments_μB": {"Fe": [4.02, -4.02], "O3": [0.07, -0.07]}, "with_spin_orbit": {"sizes_of_spin_moments_μB": {"Fe": 4.01}}, "without_it_on_the_same_k_points": {"sizes_of_spin_moments_μB": {"Fe": 4.02}}, "list_of_orders": [{"order": "the ground state's order (spins opposed in all of the Fe–Fe pairs at 3.22 Å and all at 4.50 Å)", "energy_meV_per_magnetic_atom": -15.4}, {"order": "spins opposed in 1/3 of the Fe–Fe pairs at 3.22 Å and 1/3 at 4.50 Å", "energy_meV_per_magnetic_atom": -13.7}, {"order": "spins opposed in all of the Fe–Fe pairs at 3.22 Å and 1/3 at 4.50 Å", "energy_meV_per_magnetic_atom": -12.4}, {"order": "spins opposed in none of the Fe–Fe pairs at 3.22 Å and 2/3 at 4.50 Å", "energy_meV_per_magnetic_atom": -9.2}, {"order": "parallel spins", "energy_meV_per_magnetic_atom": 0}]}, "ground_state": {"method": "r²SCAN+U", "program": "dft", "energy_above_hull_meV_per_atom": 29}, "notes_on_the_results": {"notes": ["By their coarse meshes of k-points, the list's energies can be several meV off.", "Spins are opposed in all of the Fe–Fe pairs at 3.23 Å and in all at 4.49 Å. The spins form alternating (001) layers, 2.6 Å apart.", "This is the lowest state found from eight collinear starts. The list's distances and energies, per Fe, are from rougher runs with fewer k-points, on the structure relaxed from parallel spins. With the two compared states relaxed and with the full k-points, this state lies 16.1 meV per Fe below parallel spins. The list leaves out further states, from −8.9 up."]}}